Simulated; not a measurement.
{"formula": "CuInF6", "space_group": "C2/m", "property": "refractive index and optical absorption", "method": {"name": "r²SCAN+rVV10 by independent particles, moved to HSE06's gap, without excitons, local fields, phonons or spin–orbit coupling", "program": "dft", "known_error": "We have no test on magnets, and in our tests on 54 other crystals with direct gaps over 1.2 eV, it missed the refractive index measured below the gap by 3% on average."}, "notes": ["In a magnet one shift for all transitions is crude, and those within an ion's own shell, which colour many such crystals, are missing. Local fields would lower the index and the absorption most for light polarised perpendicular to its layers. In our tests on four layered semiconductors, that index less the one within the layers was 0.2 to 0.6 too high, so a large birefringence may be half the real one, and a small one many times too small or of the wrong sign.", "Spin–orbit coupling, which is left out, may change the gap and this spectrum.", "The onsets share the error of HSE06's gap. In our tests on 44 magnetic insulators of 3d metals, HSE06 missed the measured gap, mostly an edge of absorption, by 0.7 eV on average, and was usually too wide.", "The remaining notes are on the crystal's structure and ground state.", "Without a U, the gap in r²SCAN+rVV10 of a compound with moments on an open d shell can be several times too narrow.", "r²SCAN+rVV10 can choose the wrong magnetic order, or give one to a crystal that really has none."], "caution": "The crystal's structure or ground state is in some doubt; see the notes after the results.", "values": {"refractive_index_at_long_wavelengths": 1.67, "electronic_permittivity": 2.78, "refractive_index_at_589_nm": 1.71, "refractive_index_at_589_nm_by_polarisation": {"along b": 1.65, "at 38° from a": 1.72, "at 51° from c": 1.77}, "birefringence_at_long_wavelengths": 0.105, "birefringence_at_589_nm": 0.117, "abbe_number": 19, "onset_of_direct_absorption_at_1_per_μm_eV": 4.04, "onset_above_band_gap_eV": 0.13, "onset_of_direct_absorption_at_10_per_μm_eV": 4.11, "direct_absorption_at_589_nm_per_μm": 0, "efficiency_of_an_ideal_solar_cell_0.5_μm_thick_by_direct_absorption_percent": 0.0}, "structure": {"cell": {"a": 5.035, "b": 8.075, "c": 4.945, "beta": 103.21}, "sites": [["Cu", "2a", 0, 0, 0], ["In", "2d", 0, 0.5, 0.5], ["F", "4i", 0.2596, 0, 0.7849], ["F", "8j", 0.2139, 0.1557, 0.2448]], "relaxed_in": "r²SCAN+rVV10", "starting_structure": "a calculated one from the Alexandria database"}, "ground_state": {"method": "r²SCAN+rVV10", "program": "dft", "energy_above_hull_meV_per_atom": 68, "magnetic_order": "antiferromagnetic"}, "notes_on_the_results": {"notes": ["Every transition is moved up by 1.90 eV, which makes the least direct gap 4.00 eV, as in HSE06. The band gap in HSE06 is 3.91 eV, and without phonons nothing is absorbed between the two.", "The transition across r²SCAN+rVV10's least direct gap is forbidden or nearly so: its Kane energy 2|p|²/m is under 0.01 eV. No transition at that point up to 3.0 eV higher has a mean Kane energy of 1 eV.", "The polarisations' onsets lie close together: their spread, from where one reaches 1 per μm to where all do, is 0.07 eV.", "Up to 11 eV, the mean ε₂, smoothed by 0.1 eV, has peaks of 3.0 at 5.1 eV, 2.7 at 6.3 eV and 1.0 at 9.4 eV.", "The remaining notes are on the crystal's structure and ground state.", "Another structure of this formula, one from Alexandria in space group R-3, lies 56 meV per atom below the crystal."]}, "run_times": {"this_property": ["HSE06 single point with band energies (16 atoms, 32 k-points, bands at 5 k-points, spin-polarised): 29 s on 16 vCPUs (AMD EPYC).", "r²SCAN+rVV10 single point with independent-particle optics (16 atoms, 189 k-points, 119 bands, k·p interpolation between the k-points, spin-polarised): 36 s on 16 vCPUs (AMD EPYC).", "r²SCAN+rVV10 single point with independent-particle optics (16 atoms, 189 k-points, 1 k-point for the optics, 23 empty bands, spin-polarised): 35 s on 16 vCPUs (AMD EPYC).", "Together these used 27 vCPU-minutes."]}}